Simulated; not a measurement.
{"formula": "TiV6Ga", "space_group": "Amm2", "property": "magnetic ground state among collinear orders", "method": {"name": "r²SCAN", "program": "dft", "known_error": "On metals of V to Ni other than oxides and halides in our tests, it told rightly whether a magnet has a net moment or is an antiferromagnet in 82 of 96, made strong magnets' net moments 14% too large on average, and gave moments to 13 of 22 that have no magnetic order. Its competing phases and elements may have used any of our builds. Put on one zero, their energies agreed within 0.13 meV per atom in nine of ten, but about one magnetic run in fifty ended in another state."}, "notes": ["The moments are spins alone, and a site's is that within a sphere whose radius is about 0.4 of its atom's shortest bond.", "A label such as V3 counts that element's sites, in the structure's order.", "Plain r²SCAN's moments in the antiferromagnetic metals that we tested were about right where the measured ones are large, but 1 to 2 μB too high where those are about 2 μB or less. Plain r²SCAN also gives moments, small or large, to many metals that have no magnetic order."], "caution": "Some of these results are doubtful; see the notes after them.", "structure": {"cell": {"a": 4.237, "b": 6.14, "c": 8.681}, "sites": [["Ti", "2a", 0, 0, 0], ["V", "2a", 0, 0, 0.4884], ["V", "2b", 0.5, 0, 0.7498], ["V", "4d", 0, 0.2244, 0.7461], ["V", "4e", 0.5, 0.2392, 0.4974], ["Ga", "2b", 0.5, 0, 0.2443]], "relaxed_in": "r²SCAN", "starting_structure": "a calculated one from the Alexandria database"}, "values": {"magnetic_order": "antiferromagnetic", "kind_of_order_is_decided_in_this_method": true, "net_moment_μB_per_formula_unit": 0.0, "site_moments_μB": {"V3": [1.16, -1.16], "V4": [1.1, -1.1]}, "list_of_orders": [{"order": "the ground state's order (spins opposed in all of the V3–V3 pairs at 2.76 Å, none of the V3–V4 pairs at 3.03 Å and all at 3.05 Å)", "energy_meV_per_magnetic_atom": -23}, {"order": "spins opposed in all of the V1–V4 pairs at 2.58 Å (0.5 μB on Ti and 0.7 to 1.1 μB on only 3/5 of the V)", "energy_meV_per_magnetic_atom": 0}, {"order": "spins opposed in all of the V3–V3 pairs at 2.76 Å, all of the V3–V4 pairs at 3.03 Å and none at 3.05 Å", "energy_meV_per_magnetic_atom": 5.4}]}, "ground_state": {"method": "r²SCAN", "program": "dft", "energy_above_hull_meV_per_atom": 65}, "notes_on_the_results": {"notes": ["By their coarse meshes of k-points, the list's energies can be several meV off.", "Spins are opposed in all of the V3–V3 pairs at 2.76 Å and in all of the V4–V4 pairs at 2.94 Å. The spins form (011) layers 1.1 to 1.4 Å apart, two up and two down.", "This is the lowest state found from 26 collinear starts. The list's distances and energies, per magnetic atom, are from rougher runs with fewer k-points, on one structure close to the final one. With the two compared states relaxed and with the full k-points, this state lies 17.1 meV per magnetic atom below the state that parallel spins led to. Some spins of a parallel start turned over by themselves, so there is no relaxed parallel state to compare with. The atoms that count as magnetic here are 2/3 of the V."]}}